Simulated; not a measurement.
{"material": "Pm-3m ThRh₃(100) on Fm-3m TaN(100)", "family": "joints between two conductors", "design": {"substrate": "TaN Fm-3m", "film": "ThRh3", "fit": 1}, "method": "One abrupt interface between two stoichiometric slabs in vacuum, at 0 K, with the film strained to the substrate. Indices are on the axes of each space group's standard setting. Each crystal was relaxed beforehand in r²SCAN+rVV10 in VASP. The learned potential PET-MAD ranked its faces and endings, and with D3 chose the arrangement, and but for magnetic metals and some other magnets set the film's thinning and inner displacements and each slab's far face, which DFT holds as they are. r²SCAN+rVV10 in our DFT code (PAW, 480 eV, dipole correction) relaxed up to 6 Å on each side of the interface, and the same atoms of each slab alone, for up to three pairs of endings. The values are those of the pair with the highest work of separation less the cost of its two cuts, which is the potential's less what the bare slabs gain in DFT. That pair's bare film is then compared, by its shape, with a table, made once beforehand, of the substrates that this library's calculations relaxed for the same cut of its face. Here the most like of them lies clearly above the lowest in a cell that tiles this one, of those with no more paired anions. So the film is also started from that lowest slab, strained to fit, and relaxed and run in the same way as the search's. It ends 0.38 J/m² lower, so the work of separation, the film's bare levels and the contact potential are that film's.", "check_against_measurements": {"summary": "The works were compared with published values for 30 pairs. The 6 pairs of solid elements, whose values rest on estimated surface energies, were 0.27 J/m² off (root mean square), but the 24 of a metal on a carbide, nitride or boride, mostly measured as liquid drops and then raised by 28% (the median by which the solid metals' calculated surface energies exceed their liquids' measured surface tensions), were 1.3 J/m² too high on average, and their differences hardly beat predicting none (1.15 against 1.26 J/m²). The work functions of 41 faces, nearly all of elements, were 0.31 eV off, and 0.11 eV too low on average. Works between other compounds, and the distance, are unchecked. About a fifth of the library was added after this comparison: most of its magnets, ordered alloys and semimetals, every crystal of over 24 atoms, and those with Pr, Nd or a noble gas.", "properties": {"work of separation": {"bar": "missed, with an error in a change of 1.18 J/m², against a bar of 0.45 and 1.44 for predicting no change", "least_change_taken_as_resolved": "1.45 J/m²"}, "contact potential": {"bar": "missed, with an error in a change of 0.41 eV, against a bar of 0.30 and 0.82 for predicting no change", "least_change_taken_as_resolved": "0.45 eV"}}}, "warnings": ["Nothing tests how far the two crystals would react in time, or whether this interface could be grown. Other faces, endings or oxygen contents can give very different values."], "caution": "Some of these results are doubtful; see the notes after them.", "substrate": {"formula": "TaN", "space_group": "Fm-3m", "lattice_lengths_A": [4.389, 4.389, 4.389], "face": "(100)", "cells_in_the_ending": 1, "outer_planes_before_relaxing": "TaN, TaN at 2.2 Å", "on_the_relaxed_bare_face": "each element's outermost atom lies at a depth of 0.0 Å for N and 0.4 Å for Ta", "bare_work_function_eV": 3.15}, "film": {"formula": "ThRh3", "space_group": "Pm-3m", "lattice_lengths_A": [4.095, 4.095, 4.095], "face": "(100)", "cells_in_the_ending": 1, "outer_planes_before_relaxing": "Rh₂, ThRh at 2.0 Å", "on_the_relaxed_bare_face": "each element's outermost atom lies at a depth of 0.0 Å for Rh and 1.9 Å for Th", "note": "The lattice lengths are the unstrained crystal's, and the bare levels the strained film's.", "bare_work_function_eV": 4.9}, "fit": "5 cells of ThRh₃(100) on 9 of TaN(100), with [02-1] along [011], in 86.7 Å² and 168 atoms; the film is strained by +1.7% and +1.7% in the plane and −1.5% along its normal", "values": {"work_of_separation_J_per_m2": 3.44, "shortest_distance_across_A": 2.32, "contact_potential_eV": 1.75}, "standard_errors": {}, "definitions": {"work_of_separation_J_per_m2": "The energy to part the interface into two relaxed slabs, with the film still strained.", "shortest_distance_across_A": "The shortest distance between an atom of the substrate and one of the film.", "contact_potential_eV": "The film's work function less the substrate's, on the bare faces that join."}, "search": ["the learned potential PET-MAD, with D3's dispersion, relaxed 32 placings of 2 pairs of endings, and has a work of separation of 3.90 J/m² for this one, against its own bare slabs", "TaN ends, before relaxing and in one cell of its face, in TaN, TaN at 2.2 Å", "ThRh₃ ends, before relaxing and in one cell of its face, in Rh₂, ThRh at 2.0 Å"], "other_endings": [], "bonding": "shortest distance across 2.32 Å (Rh–Ta, the film's atom first); contacts within 1.17 times their covalent radii and 0.7 Å of both atoms' shortest: Rh–Ta 18.5 per nm² at 2.32–2.76 Å, Rh–N 4.6 per nm² at 2.33–2.39 Å", "structure": {"cell_A": [[9.309, 0.0, 0.0], [0.0, 9.309, 0.0], [0.0, 0.0, 38.4]], "symbols": "Ta N Ta N Ta N Ta N Ta N Ta N Ta N Ta N Ta N Ta N Ta N Ta N Ta N Ta N Ta N Ta N Ta N Ta N Ta N Ta N Ta N Ta N Ta N Ta N Ta N Ta N Ta N Ta N Ta N Ta N Ta N Ta N Ta N Ta N Ta N Ta N Ta N Ta N Ta N Ta N Ta N Ta N Ta N Ta N Ta N Ta N Ta N Ta N Ta N Ta N Ta N Ta N Ta N Ta N Th Rh Rh Rh Th Rh Rh Rh Th Rh Rh Rh Th Rh Rh Rh Th Rh Rh Rh Th Rh Rh Rh Th Rh Rh Rh Th Rh Rh Rh Th Rh Rh Rh Th Rh Rh Rh Th Rh Rh Rh Th Rh Rh Rh Th Rh Rh Rh Th Rh Rh Rh Th Rh Rh Rh", "substrate_atoms": 108, "positions_from_the_learned_potential_A": [[1.27, 1.45, 7.73], [9.03, 9.21, 7.36], [9.07, 9.23, 9.65], [1.31, 1.48, 9.9], [1.26, 1.46, 12.12], [9.01, 9.22, 11.91], [9.07, 0.14, 14.19], [1.27, 1.73, 14.22], [1.3, 1.47, 16.36], [9.06, 9.19, 16.45], [9.01, 9.23, 18.89], [1.27, 1.43, 18.5], [1.27, 4.55, 7.73], [9.03, 3.0, 7.36], [9.07, 3.02, 9.65], [1.31, 4.58, 9.9], [1.26, 4.57, 12.12], [9.01, 3.01, 11.91], [8.87, 3.06, 14.21], [1.29, 4.42, 14.23], [1.31, 4.7, 16.36], [9.11, 3.08, 16.51], [8.97, 3.11, 18.92], [1.24, 4.64, 18.51], [1.27, 7.65, 7.73], [9.03, 6.11, 7.36], [9.07, 6.13, 9.65], [1.31, 7.68, 9.9], [1.26, 7.67, 12.12], [9.01, 6.11, 11.91], [9.23, 6.16, 14.18], [1.29, 7.9, 14.2], [1.29, 7.58, 16.32], [8.95, 6.14, 16.45], [9.02, 6.19, 18.89], [1.25, 7.66, 18.41], [4.38, 1.45, 7.73], [2.83, 9.21, 7.36], [2.87, 9.23, 9.65], [4.42, 1.48, 9.9], [4.36, 1.46, 12.12], [2.8, 9.22, 11.91], [2.8, 0.16, 14.21], [4.58, 1.46, 14.22], [4.29, 1.52, 16.35], [2.82, 9.18, 16.48], [2.78, 9.18, 18.91], [4.4, 1.48, 18.5], [4.38, 4.55, 7.73], [2.83, 3.0, 7.36], [2.87, 3.02, 9.65], [4.42, 4.58, 9.9], [4.36, 4.57, 12.12], [2.8, 3.01, 11.91], [2.99, 3.04, 14.27], [4.38, 4.79, 14.22], [4.39, 4.5, 16.35], [2.76, 3.07, 16.64], [2.82, 3.05, 18.96], [4.4, 4.62, 18.5], [4.38, 7.65, 7.73], [2.83, 6.11, 7.36], [2.87, 6.13, 9.65], [4.42, 7.68, 9.9], [4.36, 7.67, 12.12], [2.8, 6.11, 11.91], [2.67, 6.17, 14.21], [4.17, 7.74, 14.2], [4.49, 7.72, 16.32], [2.95, 6.16, 16.5], [2.92, 6.22, 18.93], [4.44, 7.74, 18.41], [7.48, 1.45, 7.73], [5.93, 9.21, 7.36], [5.97, 9.23, 9.65], [7.52, 1.48, 9.9], [7.47, 1.46, 12.12], [5.91, 9.22, 11.91], [5.95, 9.08, 14.19], [7.3, 1.46, 14.18], [7.57, 1.52, 16.31], [5.94, 0.04, 16.47], [5.96, 9.22, 18.89], [7.55, 1.46, 18.4], [7.48, 4.55, 7.73], [5.93, 3.0, 7.36], [5.97, 3.02, 9.65], [7.52, 4.58, 9.9], [7.47, 4.57, 12.12], [5.91, 3.01, 11.91], [5.94, 3.18, 14.23], [7.49, 4.81, 14.19], [7.46, 4.51, 16.31], [5.94, 2.97, 16.54], [6.0, 2.96, 18.92], [7.46, 4.61, 18.41], [7.48, 7.65, 7.73], [5.93, 6.11, 7.36], [5.97, 6.13, 9.65], [7.52, 7.68, 9.9], [7.47, 7.67, 12.12], [5.91, 6.11, 11.91], [5.93, 6.34, 14.18], [7.71, 7.72, 14.18], [7.39, 7.72, 16.29], [5.93, 6.09, 16.46], [5.99, 6.15, 18.89], [7.48, 7.71, 18.39], [0.94, 6.79, 31.04], [0.01, 3.99, 30.87], [1.87, 4.93, 29.05], [8.39, 5.86, 29.05], [0.94, 6.79, 27.01], [0.01, 4.0, 27.0], [1.88, 4.91, 25.01], [8.39, 5.84, 24.99], [0.98, 6.71, 23.07], [0.08, 3.96, 22.95], [1.71, 4.85, 20.7], [8.31, 5.83, 21.1], [2.81, 3.07, 31.04], [1.87, 0.27, 30.87], [3.73, 1.21, 29.05], [0.94, 2.14, 29.05], [2.8, 3.07, 27.01], [1.87, 0.28, 27.0], [3.72, 1.23, 25.01], [0.96, 2.15, 25.01], [2.81, 3.06, 22.9], [1.92, 0.34, 22.96], [3.91, 1.27, 20.7], [1.03, 1.96, 20.71], [6.53, 4.93, 31.04], [5.6, 2.13, 30.87], [7.45, 3.07, 29.05], [4.67, 4.0, 29.05], [6.53, 4.93, 27.01], [5.6, 2.14, 27.0], [7.45, 3.07, 25.0], [4.64, 3.99, 25.01], [6.45, 4.9, 23.06], [5.53, 2.19, 22.95], [7.48, 3.06, 21.02], [4.61, 4.16, 20.69], [8.39, 1.21, 31.04], [7.46, 7.72, 30.87], [0.01, 8.65, 29.05], [6.53, 0.27, 29.05], [8.39, 1.21, 27.01], [7.46, 7.72, 27.0], [0.02, 8.66, 24.99], [6.52, 0.29, 24.99], [8.47, 1.24, 23.07], [7.45, 7.72, 23.0], [0.03, 8.57, 21.12], [6.61, 0.31, 21.11], [4.67, 8.66, 31.04], [3.74, 5.85, 30.87], [5.59, 6.79, 29.05], [2.81, 7.72, 29.05], [4.67, 8.66, 27.01], [3.73, 5.86, 27.0], [5.57, 6.79, 24.99], [2.8, 7.72, 25.0], [4.64, 8.73, 23.06], [3.68, 5.79, 22.94], [5.55, 6.87, 21.1], [2.8, 7.73, 21.02]], "relaxed_positions_A": [[1.27, 1.45, 7.73], [9.03, 9.21, 7.36], [9.07, 9.23, 9.65], [1.31, 1.48, 9.9], [1.26, 1.46, 12.12], [9.01, 9.22, 11.91], [9.12, 0.11, 14.17], [1.34, 1.71, 14.23], [1.28, 1.5, 16.35], [9.09, 9.22, 16.42], [9.0, 9.24, 18.88], [1.3, 1.44, 18.47], [1.27, 4.55, 7.73], [9.03, 3.0, 7.36], [9.07, 3.02, 9.65], [1.31, 4.58, 9.9], [1.26, 4.57, 12.12], [9.01, 3.01, 11.91], [8.91, 3.0, 14.2], [1.3, 4.34, 14.21], [1.36, 4.66, 16.32], [9.12, 3.09, 16.51], [9.02, 3.15, 18.92], [1.28, 4.63, 18.47], [1.27, 7.65, 7.73], [9.03, 6.11, 7.36], [9.07, 6.13, 9.65], [1.31, 7.68, 9.9], [1.26, 7.67, 12.12], [9.01, 6.11, 11.91], [9.28, 6.14, 14.16], [1.37, 7.9, 14.19], [1.31, 7.61, 16.29], [9.03, 6.13, 16.42], [9.07, 6.22, 18.87], [1.31, 7.68, 18.38], [4.38, 1.45, 7.73], [2.83, 9.21, 7.36], [2.87, 9.23, 9.65], [4.42, 1.48, 9.9], [4.36, 1.46, 12.12], [2.8, 9.22, 11.91], [2.89, 0.14, 14.12], [4.66, 1.43, 14.22], [4.35, 1.57, 16.33], [2.86, 9.26, 16.41], [2.8, 9.23, 18.93], [4.42, 1.47, 18.48], [4.38, 4.55, 7.73], [2.83, 3.0, 7.36], [2.87, 3.02, 9.65], [4.42, 4.58, 9.9], [4.36, 4.57, 12.12], [2.8, 3.01, 11.91], [3.04, 3.02, 14.3], [4.46, 4.78, 14.21], [4.37, 4.52, 16.33], [2.8, 3.04, 16.66], [2.84, 3.05, 19.01], [4.42, 4.64, 18.48], [4.38, 7.65, 7.73], [2.83, 6.11, 7.36], [2.87, 6.13, 9.65], [4.42, 7.68, 9.9], [4.36, 7.67, 12.12], [2.8, 6.11, 11.91], [2.71, 6.1, 14.21], [4.18, 7.67, 14.19], [4.49, 7.72, 16.29], [2.93, 6.17, 16.5], [2.95, 6.2, 18.94], [4.42, 7.76, 18.38], [7.48, 1.45, 7.73], [5.93, 9.21, 7.36], [5.97, 9.23, 9.65], [7.52, 1.48, 9.9], [7.47, 1.46, 12.12], [5.91, 9.22, 11.91], [5.97, 9.03, 14.2], [7.32, 1.35, 14.18], [7.57, 1.53, 16.29], [5.96, 0.02, 16.44], [5.97, 9.2, 18.87], [7.57, 1.48, 18.39], [7.48, 4.55, 7.73], [5.93, 3.0, 7.36], [5.97, 3.02, 9.65], [7.52, 4.58, 9.9], [7.47, 4.57, 12.12], [5.91, 3.01, 11.91], [6.02, 3.11, 14.21], [7.56, 4.8, 14.18], [7.49, 4.51, 16.29], [5.95, 3.01, 16.54], [5.99, 2.96, 18.92], [7.47, 4.62, 18.39], [7.48, 7.65, 7.73], [5.93, 6.11, 7.36], [5.97, 6.13, 9.65], [7.52, 7.68, 9.9], [7.47, 7.67, 12.12], [5.91, 6.11, 11.91], [5.99, 6.32, 14.14], [7.78, 7.7, 14.17], [7.44, 7.73, 16.26], [5.96, 6.11, 16.42], [6.05, 6.17, 18.85], [7.52, 7.71, 18.37], [0.97, 6.8, 31.03], [0.04, 4.0, 30.86], [1.89, 4.93, 29.04], [8.42, 5.86, 29.05], [0.97, 6.8, 27.01], [0.04, 4.0, 27.0], [1.91, 4.91, 25.0], [8.41, 5.86, 24.99], [0.99, 6.73, 23.06], [0.05, 4.0, 22.95], [1.76, 4.9, 20.75], [8.32, 5.79, 21.05], [2.83, 3.07, 31.03], [1.9, 0.27, 30.86], [3.76, 1.21, 29.04], [0.97, 2.14, 29.05], [2.83, 3.07, 27.01], [1.9, 0.28, 27.0], [3.75, 1.23, 25.0], [0.99, 2.16, 25.0], [2.83, 3.08, 22.93], [1.91, 0.29, 22.96], [3.87, 1.25, 20.78], [1.0, 2.02, 20.77], [6.56, 4.94, 31.03], [5.63, 2.13, 30.86], [7.48, 3.07, 29.04], [4.7, 4.0, 29.05], [6.56, 4.93, 27.01], [5.62, 2.14, 27.0], [7.48, 3.08, 25.03], [4.67, 3.99, 25.0], [6.49, 4.92, 23.05], [5.61, 2.15, 22.95], [7.49, 3.07, 20.99], [4.66, 4.13, 20.74], [8.42, 1.21, 31.03], [7.49, 7.72, 30.86], [0.03, 8.66, 29.04], [6.56, 0.28, 29.05], [8.42, 1.21, 27.01], [7.48, 7.73, 27.0], [0.04, 8.65, 25.0], [6.56, 0.29, 25.0], [8.47, 1.24, 23.06], [7.48, 7.73, 22.91], [0.11, 8.56, 21.06], [6.65, 0.36, 21.06], [4.7, 8.66, 31.03], [3.76, 5.86, 30.86], [5.62, 6.8, 29.04], [2.83, 7.73, 29.05], [4.69, 8.66, 27.01], [3.76, 5.87, 27.0], [5.61, 6.8, 24.99], [2.83, 7.73, 25.03], [4.67, 8.71, 23.06], [3.76, 5.85, 22.94], [5.54, 6.88, 21.02], [2.83, 7.74, 20.99]], "largest_force_eV_per_A": 0.089}, "notes_on_the_results": {"warnings": ["Alone, the slab of ThRh₃ has rearranged, moving an atom of Rh by 3.0 Å. Its bare levels are that slab's, and the work is measured against it.", "The joined cell is the search's own, and wasn't started again from the lower bare film, so it may not be the lowest. A lower one would have a higher work, and could have another line-up and dipole.", "The comparison with measurements had each search's own bare slabs and joined cell, so it doesn't test a work that is found this way."]}, "run_times": ["structure search with the learned potential PET-MAD and D3 (168 atoms): 312 s on 16 vCPUs (AMD EPYC).", "r²SCAN+rVV10 relaxation of a slab in our DFT code, 3 runs (60 to 168 atoms): 82 to 1,449 s each on 16 vCPUs (AMD EPYC).", "r²SCAN+rVV10 single point of a slab in our DFT code (168 atoms): 251 s on 60 vCPUs (AMD EPYC).", "r²SCAN+rVV10 single point of a slab in our DFT code, 2 runs (60 to 108 atoms): 168 to 185 s each on 16 vCPUs (AMD EPYC, Intel Xeon).", "r²SCAN+rVV10 relaxation of the film that starts from the table's slab in our DFT code (60 atoms): 254 s on 16 vCPUs (Intel Xeon).", "r²SCAN+rVV10 single point of the film that starts from the table's slab in our DFT code (60 atoms): 216 s on 16 vCPUs (Intel Xeon)."]}